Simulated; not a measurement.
{"series": "A molecule breaks one of a surface atom's bonds (the etchant: HF; the proton's relay: a group of the surface; the surface: amorphous SiO₂ with 4.1 OH per nm²; the site: 2; the atom's end groups at first: F₂; the kind of bond: one to the solid; the earlier steps' gas: HF)", "what_changes": "the number of earlier steps on that atom", "about": "These values are gathered from the members' own records, and the series may have further members that aren't given here. A pair of members is compared in the methods that have both. The methods disagree on it if two put it in opposite orders, each by more than any stated margin, and it's otherwise too close to tell if one is within that margin. Signs are counted likewise. A percentage is null where the mean size is within the margin. Agreement between methods doesn't show that they're right.", "quantities": [{"quantity": "the adsorption energy, in eV", "methods_and_checks": ["Plane-wave PAW DFT on slabs in the DFT code, with no zero-point terms. A learned potential proposed the structures, r²SCAN+rVV10 converged them, and any other method is a single point on those. Where 17 saddles from the same search were set against experiments, mostly for small molecules on silicon and metals, r²SCAN+rVV10's energy from the gas was off by 0.38 eV on average (70% of their mean size), and too low in 16. Against seven measured activation energies of eliminations from silanes, halodisilanes and germanes in the gas, r²SCAN+rVV10 with zero-point terms was off by 0.18 eV on average (8%), and missed our mark on the changes between like reactions (0.28 eV off, or about 100% of their mean size). On those molecules ωB97M-V (7%) and CCSD(T) (5%) met our marks. The highest step of one atom's removal didn't predict the measured activation energies of eight whole etches of Si and SiO₂, and missed our mark. Three of those, all by halogens or their atoms, had a stage for which no path to a stable product was found, and the other five were off by 0.8 eV on average (about 80%). RPBE has no dispersion term, so can put a state that dispersion binds, as it does a large adsorbed molecule, far too high. The methods' agreement is therefore also counted without it. A value “on a cluster” is a hybrid's on the slab, corrected to the named method on a cluster that is cut from it, and so isn't independent of that hybrid's."], "members": [{"member": "0, (*O)₂SiF₂, bond to *O (a back bond)", "note": "Its own record lists a doubt.", "r²SCAN+rVV10": -0.76, "CCSD(T) on a cluster": -0.65, "HSE06-D3(BJ)": -0.67, "rev-vdW-DF2": -0.68, "RPBE": -0.37, "ωB97M-V": -0.68}, {"member": "1, (*O)SiF₃, bond to *O (a back bond)", "note": "Its own record lists a doubt. Its path starts with one bond already parted, for which no saddle was located. Its path starts after some of the surface's atoms have changed their bonds, whose barrier wasn't calculated.", "r²SCAN+rVV10": -0.77, "CCSD(T) on a cluster": -0.66, "HSE06-D3(BJ)": -0.72, "rev-vdW-DF2": -0.69, "RPBE": -0.39, "ωB97M-V": -0.68}], "agreement": {"margin": 0.03, "all methods but CCSD(T) on a cluster and RPBE": {"on_each_member's_sign": {"agree": 2, "disagree": 0}, "on_each_pair's_order": {"agree": 0, "disagree": 0, "too_close_to_tell": 1}}, "all methods": {"on_each_member's_sign": {"agree": 2, "disagree": 0}, "on_each_pair's_order": {"agree": 0, "disagree": 0, "too_close_to_tell": 1}}, "HSE06-D3(BJ) against r²SCAN+rVV10": {"on_each_member's_sign": {"agree": 2, "disagree": 0}, "on_each_pair's_order": {"agree": 0, "disagree": 0, "too_close_to_tell": 1}, "mean_difference": 0.07, "mean_absolute_difference_as_percent_of_the_mean_size": 9.2, "mean_absolute_difference_in_changes_between_members_as_percent_of_their_mean_size": null}, "rev-vdW-DF2 against r²SCAN+rVV10": {"on_each_member's_sign": {"agree": 2, "disagree": 0}, "on_each_pair's_order": {"agree": 0, "disagree": 0, "too_close_to_tell": 1}, "mean_difference": 0.08, "mean_absolute_difference_as_percent_of_the_mean_size": 10.5, "mean_absolute_difference_in_changes_between_members_as_percent_of_their_mean_size": null}, "ωB97M-V against r²SCAN+rVV10": {"on_each_member's_sign": {"agree": 2, "disagree": 0}, "on_each_pair's_order": {"agree": 0, "disagree": 0, "too_close_to_tell": 1}, "mean_difference": 0.085, "mean_absolute_difference_as_percent_of_the_mean_size": 11.1, "mean_absolute_difference_in_changes_between_members_as_percent_of_their_mean_size": null}, "CCSD(T) on a cluster against r²SCAN+rVV10": {"on_each_member's_sign": {"agree": 2, "disagree": 0}, "on_each_pair's_order": {"agree": 0, "disagree": 0, "too_close_to_tell": 1}, "mean_difference": 0.11, "mean_absolute_difference_as_percent_of_the_mean_size": 14.4, "mean_absolute_difference_in_changes_between_members_as_percent_of_their_mean_size": null}, "RPBE against r²SCAN+rVV10": {"on_each_member's_sign": {"agree": 2, "disagree": 0}, "on_each_pair's_order": {"agree": 0, "disagree": 0, "too_close_to_tell": 1}, "mean_difference": 0.385, "mean_absolute_difference_as_percent_of_the_mean_size": 50.3, "mean_absolute_difference_in_changes_between_members_as_percent_of_their_mean_size": null}}}, {"quantity": "the reaction energy, in eV", "methods_and_checks": ["Plane-wave PAW DFT on slabs in the DFT code, with no zero-point terms. A learned potential proposed the structures, r²SCAN+rVV10 converged them, and any other method is a single point on those. Where 17 saddles from the same search were set against experiments, mostly for small molecules on silicon and metals, r²SCAN+rVV10's energy from the gas was off by 0.38 eV on average (70% of their mean size), and too low in 16. Against seven measured activation energies of eliminations from silanes, halodisilanes and germanes in the gas, r²SCAN+rVV10 with zero-point terms was off by 0.18 eV on average (8%), and missed our mark on the changes between like reactions (0.28 eV off, or about 100% of their mean size). On those molecules ωB97M-V (7%) and CCSD(T) (5%) met our marks. The highest step of one atom's removal didn't predict the measured activation energies of eight whole etches of Si and SiO₂, and missed our mark. Three of those, all by halogens or their atoms, had a stage for which no path to a stable product was found, and the other five were off by 0.8 eV on average (about 80%). RPBE has no dispersion term, so can put a state that dispersion binds, as it does a large adsorbed molecule, far too high. The methods' agreement is therefore also counted without it. A value “on a cluster” is a hybrid's on the slab, corrected to the named method on a cluster that is cut from it, and so isn't independent of that hybrid's."], "members": [{"member": "0, (*O)₂SiF₂, bond to *O (a back bond)", "note": "Its own record lists a doubt. It's to the lowest product found, which is at another bond or site than the path. The path's own is -0.37 eV in r²SCAN+rVV10.", "r²SCAN+rVV10": -0.53, "CCSD(T) on a cluster": -0.45, "HSE06-D3(BJ)": -0.48, "rev-vdW-DF2": -0.53, "RPBE": -0.58, "ωB97M-V": -0.48}, {"member": "1, (*O)SiF₃, bond to *O (a back bond)", "note": "Its own record lists a doubt. Its path starts after some of the surface's atoms have changed their bonds, whose barrier wasn't calculated. It's to the lowest product found. The path's own is +0.01 eV in r²SCAN+rVV10.", "r²SCAN+rVV10": -0.16, "CCSD(T) on a cluster": -0.12, "HSE06-D3(BJ)": -0.12, "rev-vdW-DF2": -0.23, "RPBE": -0.54, "ωB97M-V": -0.12}], "agreement": {"margin": 0.03, "all methods but CCSD(T) on a cluster and RPBE": {"on_each_member's_sign": {"agree": 2, "disagree": 0}, "on_each_pair's_order": {"agree": 1, "disagree": 0}}, "all methods": {"on_each_member's_sign": {"agree": 2, "disagree": 0}, "on_each_pair's_order": {"agree": 1, "disagree": 0}}, "HSE06-D3(BJ) against r²SCAN+rVV10": {"on_each_member's_sign": {"agree": 2, "disagree": 0}, "on_each_pair's_order": {"agree": 1, "disagree": 0}, "mean_difference": 0.045, "mean_absolute_difference_as_percent_of_the_mean_size": 13.0, "mean_absolute_difference_in_changes_between_members_as_percent_of_their_mean_size": 2.7}, "rev-vdW-DF2 against r²SCAN+rVV10": {"on_each_member's_sign": {"agree": 2, "disagree": 0}, "on_each_pair's_order": {"agree": 1, "disagree": 0}, "mean_difference": -0.035, "mean_absolute_difference_as_percent_of_the_mean_size": 10.1, "mean_absolute_difference_in_changes_between_members_as_percent_of_their_mean_size": 18.9}, "ωB97M-V against r²SCAN+rVV10": {"on_each_member's_sign": {"agree": 2, "disagree": 0}, "on_each_pair's_order": {"agree": 1, "disagree": 0}, "mean_difference": 0.045, "mean_absolute_difference_as_percent_of_the_mean_size": 13.0, "mean_absolute_difference_in_changes_between_members_as_percent_of_their_mean_size": 2.7}, "CCSD(T) on a cluster against r²SCAN+rVV10": {"on_each_member's_sign": {"agree": 2, "disagree": 0}, "on_each_pair's_order": {"agree": 1, "disagree": 0}, "mean_difference": 0.06, "mean_absolute_difference_as_percent_of_the_mean_size": 17.4, "mean_absolute_difference_in_changes_between_members_as_percent_of_their_mean_size": 10.8}, "RPBE against r²SCAN+rVV10": {"on_each_member's_sign": {"agree": 2, "disagree": 0}, "on_each_pair's_order": {"agree": 1, "disagree": 0}, "mean_difference": -0.215, "mean_absolute_difference_as_percent_of_the_mean_size": 62.3, "mean_absolute_difference_in_changes_between_members_as_percent_of_their_mean_size": 89.2}}}]}